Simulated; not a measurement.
{"formula": "MnScInTe3", "space_group": "Cmcm", "property": "refractive index and optical absorption", "method": {"name": "r²SCAN+rVV10 by independent particles, moved to HSE06's gap, without excitons, local fields, phonons or spin–orbit coupling", "program": "dft", "known_error": "We have no test on magnets, and in our tests on 54 other crystals with direct gaps over 1.2 eV, it missed the refractive index measured below the gap by 3% on average."}, "notes": ["In a magnet one shift for all transitions is crude, and those within an ion's own shell, which colour many such crystals, are missing. If p, d or f levels of Te form a band edge, spin–orbit coupling mixes them, which can brighten a weak or forbidden transition, though not one that parity forbids.", "Spin–orbit coupling, which is left out, narrows the band gap by an estimated 0.06 eV, and may move the onsets by as much.", "The onsets share the error of HSE06's gap. In our tests on eight chalcogenides of divalent manganese, HSE06 missed the measured gap by 0.3 eV on average, and was about 1 eV too narrow in the one oxide.", "The remaining notes are on the crystal's structure and ground state.", "A non-collinear magnetic order, of which none was calculated, may be lower.", "Without a U, the gap in r²SCAN+rVV10 of a compound with moments on an open d shell can be several times too narrow.", "r²SCAN+rVV10 can choose the wrong magnetic order, or give one to a crystal that really has none."], "caution": "Some of these results are doubtful; see the notes after them.", "structure": {"cell": {"a": 4.205, "b": 14.906, "c": 11.136}, "sites": [["Mn", "4c", 0, 0.4596, 0.25], ["Sc", "4a", 0, 0, 0], ["In", "4c", 0, 0.7565, 0.25], ["Te", "4c", 0, 0.0731, 0.25], ["Te", "8f", 0, 0.365, 0.0474]], "relaxed_in": "r²SCAN+rVV10", "starting_structure": "a calculated one from the Open Quantum Materials Database"}, "values": {"refractive_index_at_long_wavelengths": 3.37, "electronic_permittivity": 11.4, "refractive_index_at_589_nm": 4.53, "refractive_index_at_589_nm_by_polarisation": {"along a": 4.62, "along b": 4.36, "along c": 4.61}, "birefringence_at_long_wavelengths": 0.106, "birefringence_at_589_nm": 0.284, "abbe_number": null, "onset_of_direct_absorption_at_1_per_μm_eV": 1.51, "onset_above_band_gap_eV": 0.28, "onset_of_direct_absorption_at_10_per_μm_eV": 2.03, "direct_absorption_at_589_nm_per_μm": 14, "efficiency_of_an_ideal_solar_cell_0.5_μm_thick_by_direct_absorption_percent": 24.4}, "ground_state": {"method": "r²SCAN+rVV10", "program": "dft", "energy_above_hull_meV_per_atom": 37, "magnetic_order": "antiferromagnetic"}, "notes_on_the_results": {"notes": ["Every transition is moved up by 0.48 eV, which makes the least direct gap 1.35 eV, as in HSE06. The band gap in HSE06 is 1.23 eV, and without phonons nothing is absorbed between the two.", "The transition across r²SCAN+rVV10's least direct gap is forbidden or nearly so: its Kane energy 2|p|²/m is under 0.01 eV. The first transition at that point whose mean Kane energy is 1 eV or more lies 1.06 eV higher.", "The polarisations' onsets lie close together: their spread, from where one reaches 1 per μm to where all do, is 0.01 eV.", "Up to 8 eV, the mean ε₂, smoothed by 0.1 eV, has a peak of 15 at 2.7 eV.", "Light of 589 nm lies above the direct gap, so the index there is the real part of a complex one, which we haven't tested and which can change fast with the wavelength. The mean index rises by 0.0759 from 656 to 486 nm, for an Abbe number of 46.5, which doesn't count, since the crystal absorbs at or near those wavelengths.", "Sunlight (AM1.5G) offers 38.6 mA/cm² above the band gap of 1.23 eV, of which a film 500 nm thick on a mirror, with no reflection at its front, absorbs 28.7 by direct transitions. With only the radiative loss of a perfect absorber with that gap, a film's efficiency would be 24.4%.", "The order of its spins splits polarisations that the given structure makes alike, so the spread of the onsets is unsure, and the birefringence may owe something to that order."]}, "run_times": {"this_property": ["HSE06 single point with band energies (24 atoms, 12 k-points, bands at 9 k-points, spin-polarised): 87 s on 32 vCPUs (AMD EPYC).", "PBEsol+U single point (24 atoms, 4 k-points, spin-polarised): 16 s on 4 vCPUs (AMD EPYC).", "HSE06 single point (24 atoms, 12 k-points, spin-polarised): 42 s on 32 vCPUs (AMD EPYC).", "r²SCAN+rVV10 single point with independent-particle optics (24 atoms, 60 k-points, 337 bands, k·p interpolation between the k-points, spin-polarised): 4.0 min on 16 vCPUs (AMD EPYC).", "r²SCAN+rVV10 single point with independent-particle optics (24 atoms, 60 k-points, 1 k-point for the optics, 78 empty bands, spin-polarised): 90 s on 16 vCPUs (AMD EPYC).", "Together these used 2.6 vCPU-hours."]}}